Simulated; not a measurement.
{"series": "Be in silicides, on a non-metal's site", "what_changes": "the host", "about": "These values are gathered from the members' own records, and the series may have further members that aren't given here. A pair of members is compared in the methods that have both. The methods disagree on it if two put it in opposite orders, each by more than any stated margin, and it's otherwise too close to tell if one is within that margin. Signs are counted likewise. A percentage is null where the mean size is within the margin. Agreement between methods doesn't show that they're right.", "quantities": [{"quantity": "the solution energy from the guest's element, with the replaced atom going to its own pure element, in eV", "methods_and_checks": [{"for": ["C49 TiSi₂ (Si site)", "TiSi (Si site)", "TiSi₂ (Si site)", "Ti₅Si₃ (Si site)", "CoSi₂ (Si site)", "NiSi (Si site)", "NiSi₂ (Si site)", "Ni₂Si (Si site)", "Ni₃Si (Si site)", "ZrSi₂ (Si site)", "NbSi₂ (Si site)", "MoSi₂ (Si site)", "Mo₃Si (Si site)", "CsCl-type RuSi (Si site)", "RhSi (Si site)", "Pd₂Si (Si site)", "TaSi₂ (Si site)", "WSi₂ (Si site)", "IrSi (Si site)"], "about": "Calculated in the DFT code at 0 K, at r²SCAN's structures, which began from a learned potential's search. The other methods are single points. These solution energies haven't been checked against measurements."}, {"for": ["VSi₂ (Si site)", "CoSi (Si site)"], "about": "The other methods are single points. These solution energies haven't been checked against measurements."}], "members": [{"member": "C49 TiSi₂ (Si site)", "r²SCAN": -0.13, "PBEsol": 0.14, "RPBE": -0.09, "optB86b-vdW": -0.01}, {"member": "TiSi (Si site)", "r²SCAN": 0.77, "PBEsol": 0.96, "RPBE": 0.69, "optB86b-vdW": 0.79}, {"member": "TiSi₂ (Si site)", "r²SCAN": 1.1, "PBEsol": 1.34, "RPBE": 1.03, "optB86b-vdW": 1.11}, {"member": "Ti₅Si₃ (Si site)", "r²SCAN": 1.98, "PBEsol": 2.15, "RPBE": 1.84, "optB86b-vdW": 1.97}, {"member": "VSi₂ (Si site)"}, {"member": "CoSi (Si site)"}, {"member": "CoSi₂ (Si site)", "r²SCAN": 1.16, "PBEsol": 1.21, "RPBE": 0.93, "optB86b-vdW": 0.94}, {"member": "NiSi (Si site)", "r²SCAN": 0.41, "PBEsol": 0.61, "RPBE": 0.35, "optB86b-vdW": 0.4}, {"member": "NiSi₂ (Si site)", "r²SCAN": -0.78, "PBEsol": -0.42, "RPBE": -0.44, "optB86b-vdW": -0.52}, {"member": "Ni₂Si (Si site)", "r²SCAN": 0.4, "PBEsol": 0.56, "RPBE": 0.32, "optB86b-vdW": 0.35}, {"member": "Ni₃Si (Si site)", "r²SCAN": 1.14, "PBEsol": 1.41, "RPBE": 1.08, "optB86b-vdW": 1.18}, {"member": "ZrSi₂ (Si site)", "r²SCAN": -0.05, "PBEsol": 0.21, "RPBE": 0.0, "optB86b-vdW": 0.08}, {"member": "NbSi₂ (Si site)", "r²SCAN": 0.77, "PBEsol": 0.97, "RPBE": 0.71, "optB86b-vdW": 0.77}, {"member": "MoSi₂ (Si site)", "note": "Its own record lists a doubt.", "PBEsol": 0.66, "RPBE": 0.41, "optB86b-vdW": 0.46}, {"member": "Mo₃Si (Si site)", "r²SCAN": 0.91, "PBEsol": 1.08, "RPBE": 0.84, "optB86b-vdW": 0.88}, {"member": "CsCl-type RuSi (Si site)", "note": "Its own record lists a doubt.", "r²SCAN": -0.53, "RPBE": -0.37, "optB86b-vdW": -0.36}, {"member": "RhSi (Si site)", "r²SCAN": 1.16, "PBEsol": 1.2, "RPBE": 1.04, "optB86b-vdW": 1.08}, {"member": "Pd₂Si (Si site)", "r²SCAN": 0.73, "PBEsol": 0.95, "RPBE": 0.65, "optB86b-vdW": 0.72}, {"member": "TaSi₂ (Si site)", "r²SCAN": 0.43, "PBEsol": 0.65, "RPBE": 0.37, "optB86b-vdW": 0.44}, {"member": "WSi₂ (Si site)", "note": "Its own record lists a doubt.", "PBEsol": 0.41, "RPBE": 0.14, "optB86b-vdW": 0.2}, {"member": "IrSi (Si site)", "r²SCAN": 1.22, "PBEsol": 1.22, "RPBE": 1.12, "optB86b-vdW": 1.14}]}, {"quantity": "the migration barrier of the guest and a vacancy as a pair, along the easiest direction, in eV", "methods_and_checks": [{"for": ["C49 TiSi₂ (Si site)", "TiSi (Si site)", "TiSi₂ (Si site)", "CoSi₂ (Si site)", "NiSi (Si site)", "NiSi₂ (Si site)", "ZrSi₂ (Si site)", "NbSi₂ (Si site)", "MoSi₂ (Si site)", "CsCl-type RuSi (Si site)", "RhSi (Si site)", "TaSi₂ (Si site)", "WSi₂ (Si site)", "IrSi (Si site)"], "about": "Calculated in the DFT code at 0 K, at r²SCAN's structures, which began from a learned potential's search. The other methods are single points. In compounds, activation energies were on average 51% off the measured ones, and 9 of 10 were too high. That misses our mark for the values."}, {"for": ["VSi₂ (Si site)", "CoSi (Si site)"], "about": "The other methods are single points. In compounds, activation energies were on average 51% off the measured ones, and 9 of 10 were too high. That misses our mark for the values."}], "members": [{"member": "C49 TiSi₂ (Si site)", "r²SCAN": 1.2, "PBEsol": 0.96, "RPBE": 1.06, "optB86b-vdW": 0.96}, {"member": "TiSi (Si site)", "r²SCAN": 2.83, "PBEsol": 2.71, "RPBE": 2.56, "optB86b-vdW": 2.61}, {"member": "TiSi₂ (Si site)", "r²SCAN": 0.73, "PBEsol": 0.69, "RPBE": 0.67, "optB86b-vdW": 0.66}, {"member": "VSi₂ (Si site)"}, {"member": "CoSi (Si site)"}, {"member": "CoSi₂ (Si site)", "note": "A host atom's hop limits the path, and atoms can take wrong sites well under its top. Cycles with two host atoms on wrong sites weren't tried, so the barrier is an upper bound. Its own record lists a doubt.", "r²SCAN": 1.69, "PBEsol": 1.53, "RPBE": 1.43, "optB86b-vdW": 1.48}, {"member": "NiSi (Si site)", "r²SCAN": 0.9, "PBEsol": 1.05, "RPBE": 0.82, "optB86b-vdW": 0.92}, {"member": "NiSi₂ (Si site)", "note": "A host atom's hop limits the path, and atoms can take wrong sites well under its top. Cycles with two host atoms on wrong sites weren't tried, so the barrier is an upper bound. Its own record lists a doubt.", "r²SCAN": 1.55, "PBEsol": 1.41, "RPBE": 1.34, "optB86b-vdW": 1.33}, {"member": "ZrSi₂ (Si site)", "r²SCAN": 1.35, "PBEsol": 1.28, "RPBE": 1.23, "optB86b-vdW": 1.26}, {"member": "NbSi₂ (Si site)", "r²SCAN": 0.88, "PBEsol": 0.89, "RPBE": 0.83, "optB86b-vdW": 0.81}, {"member": "MoSi₂ (Si site)", "note": "Its own record lists a doubt.", "r²SCAN": 0.53, "PBEsol": 0.55, "RPBE": 0.51, "optB86b-vdW": 0.5}, {"member": "CsCl-type RuSi (Si site)", "note": "Its own record lists a doubt.", "r²SCAN": 2.08, "PBEsol": 2.09, "RPBE": 1.87, "optB86b-vdW": 1.88}, {"member": "RhSi (Si site)", "r²SCAN": 0.79, "PBEsol": 0.83, "RPBE": 0.74, "optB86b-vdW": 0.78}, {"member": "TaSi₂ (Si site)", "r²SCAN": 0.94, "PBEsol": 0.91, "RPBE": 0.85, "optB86b-vdW": 0.85}, {"member": "WSi₂ (Si site)", "note": "Its own record lists a doubt.", "r²SCAN": 0.68, "PBEsol": 0.7, "RPBE": 0.65, "optB86b-vdW": 0.63}, {"member": "IrSi (Si site)", "r²SCAN": 0.8, "PBEsol": 0.81, "RPBE": 0.74, "optB86b-vdW": 0.81}]}, {"quantity": "the activation energy at a fixed concentration of vacancies, in eV", "methods_and_checks": [{"for": ["C49 TiSi₂ (Si site)", "TiSi (Si site)", "TiSi₂ (Si site)", "CoSi₂ (Si site)", "NiSi (Si site)", "NiSi₂ (Si site)", "ZrSi₂ (Si site)", "NbSi₂ (Si site)", "MoSi₂ (Si site)", "CsCl-type RuSi (Si site)", "RhSi (Si site)", "TaSi₂ (Si site)", "WSi₂ (Si site)", "IrSi (Si site)"], "about": "Calculated in the DFT code at 0 K, at r²SCAN's structures, which began from a learned potential's search. The other methods are single points. In compounds, activation energies were on average 51% off the measured ones, and 9 of 10 were too high. That misses our mark for the values."}, {"for": ["VSi₂ (Si site)", "CoSi (Si site)"], "about": "The other methods are single points. In compounds, activation energies were on average 51% off the measured ones, and 9 of 10 were too high. That misses our mark for the values."}], "members": [{"member": "C49 TiSi₂ (Si site)", "r²SCAN": 1.43, "PBEsol": 1.17, "RPBE": 1.25, "optB86b-vdW": 1.15}, {"member": "TiSi (Si site)", "r²SCAN": 2.9, "PBEsol": 2.79, "RPBE": 2.64, "optB86b-vdW": 2.68}, {"member": "TiSi₂ (Si site)", "r²SCAN": 0.68, "PBEsol": 0.68, "RPBE": 0.66, "optB86b-vdW": 0.64}, {"member": "VSi₂ (Si site)"}, {"member": "CoSi (Si site)"}, {"member": "CoSi₂ (Si site)", "note": "A host atom's hop limits the path, and atoms can take wrong sites well under its top. Cycles with two host atoms on wrong sites weren't tried, so the barrier is an upper bound. Its own record lists a doubt.", "r²SCAN": 1.65, "PBEsol": 1.49, "RPBE": 1.4, "optB86b-vdW": 1.45}, {"member": "NiSi (Si site)", "r²SCAN": 1.04, "PBEsol": 1.19, "RPBE": 0.97, "optB86b-vdW": 1.07}, {"member": "NiSi₂ (Si site)", "note": "A host atom's hop limits the path, and atoms can take wrong sites well under its top. Cycles with two host atoms on wrong sites weren't tried, so the barrier is an upper bound. Its own record lists a doubt.", "r²SCAN": 1.68, "PBEsol": 1.56, "RPBE": 1.5, "optB86b-vdW": 1.5}, {"member": "ZrSi₂ (Si site)", "r²SCAN": 1.62, "PBEsol": 1.52, "RPBE": 1.46, "optB86b-vdW": 1.49}, {"member": "NbSi₂ (Si site)", "r²SCAN": 0.95, "PBEsol": 0.96, "RPBE": 0.91, "optB86b-vdW": 0.88}, {"member": "MoSi₂ (Si site)", "note": "Its own record lists a doubt.", "r²SCAN": 1.09, "PBEsol": 1.01, "RPBE": 0.96, "optB86b-vdW": 0.96}, {"member": "CsCl-type RuSi (Si site)", "note": "Its own record lists a doubt.", "r²SCAN": 2.4, "PBEsol": 2.37, "RPBE": 2.09, "optB86b-vdW": 2.11}, {"member": "RhSi (Si site)", "r²SCAN": 0.71, "PBEsol": 0.81, "RPBE": 0.68, "optB86b-vdW": 0.73}, {"member": "TaSi₂ (Si site)", "r²SCAN": 1.03, "PBEsol": 0.99, "RPBE": 0.94, "optB86b-vdW": 0.94}, {"member": "WSi₂ (Si site)", "note": "Its own record lists a doubt.", "r²SCAN": 1.14, "PBEsol": 1.05, "RPBE": 0.99, "optB86b-vdW": 0.99}, {"member": "IrSi (Si site)", "r²SCAN": 0.72, "PBEsol": 0.79, "RPBE": 0.63, "optB86b-vdW": 0.69}]}, {"quantity": "the binding energy of the lowest pair of the guest and a vacancy, positive where they attract, in eV", "methods_and_checks": [{"for": ["C49 TiSi₂ (Si site)", "TiSi (Si site)", "TiSi₂ (Si site)", "CoSi₂ (Si site)", "NiSi (Si site)", "NiSi₂ (Si site)", "ZrSi₂ (Si site)", "NbSi₂ (Si site)", "MoSi₂ (Si site)", "CsCl-type RuSi (Si site)", "RhSi (Si site)", "TaSi₂ (Si site)", "WSi₂ (Si site)", "IrSi (Si site)"], "about": "Calculated in the DFT code at 0 K, at r²SCAN's structures, which began from a learned potential's search. The other methods are single points. In compounds, activation energies were on average 51% off the measured ones, and 9 of 10 were too high. That misses our mark for the values."}, {"for": ["VSi₂ (Si site)", "CoSi (Si site)"], "about": "The other methods are single points. In compounds, activation energies were on average 51% off the measured ones, and 9 of 10 were too high. That misses our mark for the values."}], "members": [{"member": "C49 TiSi₂ (Si site)", "r²SCAN": -0.23, "PBEsol": -0.21, "RPBE": -0.19, "optB86b-vdW": -0.19}, {"member": "TiSi (Si site)", "r²SCAN": -0.06, "PBEsol": -0.08, "RPBE": -0.07, "optB86b-vdW": -0.07}, {"member": "TiSi₂ (Si site)", "r²SCAN": 0.05, "PBEsol": 0.01, "RPBE": 0.01, "optB86b-vdW": 0.02}, {"member": "VSi₂ (Si site)"}, {"member": "CoSi (Si site)"}, {"member": "CoSi₂ (Si site)", "note": "A host atom's hop limits the path, and atoms can take wrong sites well under its top. Cycles with two host atoms on wrong sites weren't tried, so the barrier is an upper bound. Its own record lists a doubt.", "r²SCAN": 0.04, "PBEsol": 0.04, "RPBE": 0.04, "optB86b-vdW": 0.04}, {"member": "NiSi (Si site)", "r²SCAN": -0.14, "PBEsol": -0.13, "RPBE": -0.15, "optB86b-vdW": -0.15}, {"member": "NiSi₂ (Si site)", "note": "A host atom's hop limits the path, and atoms can take wrong sites well under its top. Cycles with two host atoms on wrong sites weren't tried, so the barrier is an upper bound. Its own record lists a doubt.", "r²SCAN": -0.13, "PBEsol": -0.15, "RPBE": -0.16, "optB86b-vdW": -0.17}, {"member": "ZrSi₂ (Si site)", "r²SCAN": -0.27, "PBEsol": -0.23, "RPBE": -0.24, "optB86b-vdW": -0.24}, {"member": "NbSi₂ (Si site)", "r²SCAN": -0.07, "PBEsol": -0.07, "RPBE": -0.07, "optB86b-vdW": -0.08}, {"member": "MoSi₂ (Si site)", "note": "Its own record lists a doubt.", "PBEsol": -0.46, "RPBE": -0.45, "optB86b-vdW": -0.46}, {"member": "CsCl-type RuSi (Si site)", "note": "Its own record lists a doubt.", "r²SCAN": -0.32, "PBEsol": -0.28, "RPBE": -0.22, "optB86b-vdW": -0.23}, {"member": "RhSi (Si site)", "r²SCAN": 0.09, "PBEsol": 0.02, "RPBE": 0.06, "optB86b-vdW": 0.06}, {"member": "TaSi₂ (Si site)", "r²SCAN": -0.09, "PBEsol": -0.08, "RPBE": -0.09, "optB86b-vdW": -0.09}, {"member": "WSi₂ (Si site)", "note": "Its own record lists a doubt.", "r²SCAN": -0.46, "PBEsol": -0.35, "RPBE": -0.34, "optB86b-vdW": -0.36}, {"member": "IrSi (Si site)", "r²SCAN": 0.08, "PBEsol": 0.02, "RPBE": 0.1, "optB86b-vdW": 0.11}]}]}